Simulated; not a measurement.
{"formula": "(H3O)SO3Cl", "space_group": "Pnma", "property": "spin–orbit splittings at the band edges", "method": {"name": "r²SCAN with spin–orbit coupling", "program": "dft", "known_error": "In our tests on 11 semiconductors with no atom heavier than tellurium, r²SCAN's split-off energies were typically 5% under the measured ones (in Carrier and Wei, arXiv:cond-mat/0403409), while its gaps are usually too narrow, and its spin splittings have had only one test against measurement (Sakano et al., arXiv:1205.3005)."}, "notes": ["The bands, and so the gap, were made self-consistent with spin–orbit coupling, with no atom moved.", "The crystal has an inversion, which with time reversal keeps every level twofold, so no band's spins are split.", "The remaining notes are on the crystal's structure and ground state.", "In a crystal of molecules, the gap in r²SCAN+rVV10 was typically 35 to 45% narrower than by G₀W₀ in our tests."], "values": {"r²SCAN_gap_without_the_coupling_eV": 5.14, "r²SCAN_gap_with_the_coupling_eV": 5.13, "valence_top_at": "Γ", "conduction_bottom_at": "Γ", "valence_spin_splitting_meV": 0, "valence_spin_splitting_coefficient_α_eV_Å": 0, "conduction_spin_splitting_meV": 0, "conduction_spin_splitting_coefficient_α_eV_Å": 0}, "structure": {"cell": {"a": 8.559, "b": 6.277, "c": 8.076}, "sites": [["H", "4c", 0.2368, 0.25, 0.0332], ["H", "8d", 0.1118, 0.12, 0.1545], ["S", "4c", 0.4777, 0.25, 0.78], ["Cl", "4c", 0.1382, 0.25, 0.5287], ["O", "4c", 0.1808, 0.25, 0.142], ["O", "4c", 0.3283, 0.25, 0.8628], ["O", "8d", -0.0119, 0.5571, 0.1873]], "relaxed_in": "r²SCAN+rVV10", "starting_structure": "a guess, made by putting other elements into another crystal's structure, and relaxing or resizing it with learned potentials"}, "ground_state": {"method": "r²SCAN+rVV10", "program": "dft", "energy_above_hull_meV_per_atom": 0, "magnetic_order": "none"}, "notes_on_the_results": {"notes": ["Without the coupling, neither edge is a threefold level that lies clear of the other bands, so no split-off energy is given."]}, "run_times": {"this_property": ["r²SCAN single point (36 atoms, 24 k-points): 16 s on 4 vCPUs (Intel Xeon).", "r²SCAN single point (36 atoms, 96 k-points): 15 s on 16 vCPUs (Intel Xeon).", "r²SCAN single point with band energies (36 atoms, 24 k-points, bands at 57 k-points): 25 s on 16 vCPUs (Intel Xeon).", "r²SCAN single point with band energies (36 atoms, 24 k-points, bands at 4 k-points): 17 s on 4 vCPUs (Intel Xeon).", "r²SCAN+SOC single point with band energies (36 atoms, 24 k-points, with a search for the band edges over many further k-points): 19 s on 16 vCPUs (Intel Xeon).", "Together these used 18 vCPU-minutes."]}}